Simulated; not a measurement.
{"material": "amorphous Nb₆₄Ti₃₆ oxide", "family": "optical oxide films and glasses", "design": {"base": "Ti", "second": "Nb", "second_percent": 64, "third": null, "third_percent": 0, "fourth": null, "fourth_percent": 0}, "nominal_atomic_percent": {"Nb": 19.28, "O": 69.88, "Ti": 10.84}, "method": "One cell of this glass, which learned potentials quenched from the melt and DFT then relaxed. One cell's values scatter about the glass's. Springs kept the hot anions from pairing. So fast a quench leaves more disorder than a real glass has, and the composition may really crystallise or unmix. VASP then calculated the cells in r²SCAN+rVV10 at one k-point, without spin. A cell counts as relaxed if no force is over 0.15 eV/Å. A learned potential proposes how the ions follow a strain or a field, and directions in which it slides are pinned. That can leave one cell's modulus a fifth too high. The moduli are Voigt's averages, an upper bound. Neighbours are counted within 1.32 times the cation's usual distance to its three nearest anions, and their means are over the cations. The mean bond length averages each kind of bond's median. The formation energy is from the elements' crystals and molecules, whose runs had their own cutoff and k-meshes, with no correction. The electrons' responses are plain r²SCAN's. The spectrum is of independent electrons on a finer mesh, with the empty bands raised by HSE06's shift. Tauc's line is fitted where α is 30,000 to 200,000 per cm, and no gap is given where it ends well below the cells' lowest transitions. The index is at 633 nm, from ε∞ in a finite field, with that spectrum's dispersion.", "check_against_measurements": {"summary": "Against measurements on dense films and bulk glasses of oxides and oxynitrides, this method's mean error, and its root-mean-square error in a change, were: density 1% low and 5% (45 cases); Young's modulus 18% low and 21% (29 cases); index 1% high and 3% (34 cases); dielectric constant κ 3% low and 37% (76 cases); Tauc gap 13% low and 23% (31 cases, and 1 with no value). Over amorphous materials of all sorts, they were 1% high and 2% for 50 bond lengths, and 1% high and 13% for 53 coordination numbers. No formation energy or thermal conductivity was compared.", "properties": {"density": {"bar": "met", "least_change_taken_as_resolved": "12%"}, "Young's modulus": {"bar": "missed, with an error in a change of 21% (23% among films), against a bar of 11% and 64% for predicting no change", "least_change_taken_as_resolved": "26%"}, "refractive index": {"bar": "missed, with an error in a change of 4.1% among films, against a bar of 3.5% and 19% for predicting no change", "least_change_taken_as_resolved": "7%"}, "dielectric constant κ": {"bar": "missed, with an error in a change of 37% (45% among films), against a bar of 15% and 90% for predicting no change", "least_change_taken_as_resolved": "57%"}, "Tauc gap": {"bar": "missed, with an error in a change of 23%, against a bar of 9% and 39% for predicting no change", "least_change_taken_as_resolved": "26%"}, "mean bond length": {"bar": "missed, with an error in a change of 2.7% among films, against a bar of 2% and 22% for predicting no change", "least_change_taken_as_resolved": "4%"}, "mean coordination number": {"bar": "missed, with an error in a change of 13% (15% among films), against a bar of 10% and 69% for predicting no change", "least_change_taken_as_resolved": "17%"}}}, "atoms_in_the_cell": {"Nb": 20, "O": 72, "Ti": 11}, "density_g_per_cm3": 4.266, "youngs_modulus_gpa": 85.76, "mean_coordination": 5.71, "mean_bond_length_angstrom": 1.967, "formation_energy_ev_per_atom": -2.984, "static_dielectric_constant": 31.528, "refractive_index": 2.281, "tauc_gap_ev": 4.01, "bulk_modulus_gpa": 70.825, "shear_modulus_gpa": 33.031, "electronic_dielectric_constant": 4.903, "hse06_gap_between_levels_at_gamma_ev": 4.043, "failures": [], "structure_from_the_learned_potential": {"cubic_cell_side_angstrom": 11.132, "positions_angstrom": {"Nb": [[4.568, 0.951, 2.379], [7.709, 1.023, 1.382], [5.391, 8.495, 2.92], [3.434, 0.793, 8.451], [8.209, 2.138, 9.229], [10.058, 8.42, 6.902], [2.562, 9.126, 6.258], [10.355, 1.492, 4.416], [1.62, 3.254, 2.077], [2.253, 4.733, 9.9], [9.985, 6.858, 10.935], [5.233, 3.973, 8.51], [6.852, 10.533, 8.343], [4.343, 2.656, 5.544], [9.732, 9.99, 10.062], [7.32, 2.922, 3.937], [10.127, 5.11, 8.368], [1.777, 10.943, 0.503], [0.356, 9.296, 3.447], [1.933, 5.714, 4.543]], "O": [[8.293, 7.899, 6.554], [6.717, 1.563, 4.993], [5.282, 10.331, 3.37], [10.351, 3.839, 6.931], [2.938, 0.344, 10.224], [3.271, 8.114, 8.048], [1.443, 6.429, 9.141], [3.769, 8.021, 2.088], [5.224, 10.988, 8.932], [5.585, 4.022, 6.63], [9.105, 6.309, 1.331], [6.358, 2.288, 2.368], [3.844, 5.624, 5.322], [5.335, 3.728, 4.161], [6.999, 8.863, 4.484], [6.253, 5.521, 8.914], [4.164, 1.272, 4.267], [4.432, 8.566, 5.783], [0.835, 4.009, 8.688], [7.967, 11.008, 9.839], [6.339, 2.82, 9.42], [5.679, 6.761, 3.76], [2.736, 3.286, 5.592], [0.049, 4.609, 2.258], [10.9, 11.003, 3.403], [1.084, 7.077, 3.423], [7.518, 4.757, 4.63], [10.857, 8.344, 9.733], [8.835, 6.658, 9.176], [9.611, 6.112, 4.184], [9.865, 8.471, 2.674], [2.184, 7.162, 5.989], [3.632, 5.393, 8.161], [5.974, 0.427, 0.986], [0.421, 7.024, 0.906], [2.875, 6.097, 0.102], [1.576, 3.79, 0.244], [1.178, 1.34, 1.192], [1.246, 9.398, 1.76], [6.717, 8.452, 1.662], [2.333, 8.753, 10.688], [3.359, 10.91, 1.646], [9.2, 3.051, 4.847], [1.786, 1.585, 8.164], [10.575, 8.875, 5.23], [8.726, 3.875, 8.962], [8.71, 1.93, 2.84], [0.474, 4.932, 5.136], [4.454, 2.103, 7.514], [8.353, 2.12, 0.028], [8.941, 0.138, 5.093], [8.798, 8.555, 11.074], [8.452, 5.413, 6.981], [9.139, 10.753, 0.831], [10.494, 5.198, 10.272], [1.945, 9.602, 4.582], [2.517, 4.639, 3.066], [10.656, 6.655, 7.24], [0.583, 2.386, 3.462], [10.079, 1.628, 8.731], [5.883, 6.622, 6.555], [7.504, 1.162, 7.759], [6.517, 10.371, 6.38], [0.222, 10.783, 10.388], [3.697, 3.526, 9.702], [6.641, 8.545, 8.196], [7.805, 10.621, 2.794], [0.979, 9.103, 7.463], [3.214, 10.738, 7.041], [3.42, 2.405, 1.979], [9.374, 9.814, 8.137], [0.059, 1.454, 6.029]], "Ti": [[1.635, 8.15, 9.054], [2.313, 7.572, 0.966], [7.408, 6.648, 8.03], [5.725, 5.42, 4.944], [3.88, 6.67, 6.94], [6.307, 8.509, 6.109], [9.404, 4.857, 5.437], [10.537, 6.195, 2.593], [0.198, 2.364, 7.704], [7.326, 10.826, 4.654], [8.472, 9.202, 1.755]]}}, "structure_relaxed_by_dft": {"cubic_cell_side_angstrom": 11.125, "positions_angstrom": {"Nb": [[4.596, 0.997, 2.39], [7.723, 1.023, 1.375], [5.379, 8.51, 2.946], [3.46, 0.779, 8.457], [8.237, 2.116, 9.22], [10.046, 8.406, 6.932], [2.562, 9.119, 6.24], [10.317, 1.477, 4.4], [1.583, 3.234, 2.038], [2.241, 4.742, 9.857], [9.951, 6.861, 10.916], [5.225, 3.95, 8.511], [6.898, 10.508, 8.33], [4.323, 2.661, 5.551], [9.733, 10.003, 10.071], [7.309, 2.933, 3.946], [10.13, 5.086, 8.377], [1.815, 10.889, 0.53], [0.336, 9.252, 3.472], [1.933, 5.685, 4.539]], "O": [[8.286, 7.876, 6.526], [6.696, 1.596, 5.018], [5.327, 10.375, 3.39], [10.344, 3.822, 6.926], [2.932, 0.27, 10.186], [3.274, 8.126, 8.033], [1.464, 6.447, 9.09], [3.756, 8.026, 2.122], [5.252, 10.985, 8.884], [5.561, 4.052, 6.613], [9.072, 6.267, 1.308], [6.356, 2.287, 2.369], [3.839, 5.643, 5.324], [5.313, 3.742, 4.156], [7.008, 8.873, 4.45], [6.243, 5.502, 8.922], [4.15, 1.281, 4.283], [4.437, 8.566, 5.769], [0.839, 4.014, 8.654], [7.965, 11.041, 9.845], [6.371, 2.798, 9.385], [5.678, 6.802, 3.81], [2.715, 3.316, 5.617], [0.036, 4.596, 2.218], [10.869, 10.962, 3.422], [1.077, 7.062, 3.406], [7.505, 4.768, 4.622], [10.83, 8.335, 9.679], [8.813, 6.645, 9.191], [9.601, 6.095, 4.163], [9.844, 8.435, 2.676], [2.17, 7.168, 5.977], [3.624, 5.39, 8.169], [5.996, 0.451, 0.955], [0.378, 7.065, 0.913], [2.812, 6.095, 0.118], [1.585, 3.771, 0.211], [1.217, 1.32, 1.192], [1.255, 9.388, 1.787], [6.699, 8.458, 1.675], [2.314, 8.745, 10.715], [3.409, 10.915, 1.633], [9.169, 3.049, 4.874], [1.825, 1.622, 8.166], [10.577, 8.865, 5.255], [8.745, 3.882, 8.983], [8.7, 1.957, 2.848], [0.457, 4.933, 5.136], [4.457, 2.118, 7.507], [8.399, 2.113, 0.019], [8.886, 0.16, 5.079], [8.797, 8.563, 11.067], [8.425, 5.397, 6.98], [9.158, 10.732, 0.828], [10.58, 5.23, 10.258], [1.952, 9.582, 4.561], [2.485, 4.625, 3.049], [10.633, 6.632, 7.236], [0.52, 2.386, 3.427], [10.1, 1.609, 8.709], [5.877, 6.621, 6.567], [7.544, 1.133, 7.732], [6.524, 10.34, 6.364], [0.235, 10.764, 10.4], [3.699, 3.512, 9.696], [6.643, 8.515, 8.182], [7.827, 10.636, 2.774], [0.976, 9.099, 7.459], [3.184, 10.746, 7.038], [3.406, 2.403, 2.005], [9.297, 9.794, 8.141], [0.063, 1.435, 6.004]], "Ti": [[1.639, 8.17, 9.06], [2.281, 7.555, 1.013], [7.392, 6.622, 8.03], [5.725, 5.408, 4.957], [3.868, 6.672, 6.944], [6.328, 8.482, 6.086], [9.413, 4.858, 5.449], [10.509, 6.179, 2.57], [0.228, 2.34, 7.669], [7.265, 10.832, 4.637], [8.453, 9.186, 1.761]]}}, "run_times": ["melt and quench on the learned potential PET-MAD-S 1.6 (with VASP's single points, to correct its pressure), 5 runs (96 to 103 atoms): 5,412 to 9,290 s each on 4 vCPUs (AMD EPYC, Intel Xeon).", "r²SCAN+rVV10 relaxation in VASP, 6 runs (96 to 103 atoms): 617 to 2,819 s each on 16 vCPUs (AMD EPYC, Intel Xeon).", "r²SCAN response to a field in VASP, 4 runs (96 to 103 atoms): 2,009 to 3,780 s each on 16 vCPUs (AMD EPYC, Intel Xeon).", "r²SCAN response to a field in VASP (again, by damped steps, as the Born charges had missed their sum rule), 3 runs (103 atoms): 5,253 to 7,002 s each on 16 vCPUs (AMD EPYC).", "r²SCAN+rVV10 force constants in VASP, 4 runs (96 to 103 atoms): 694 to 1,014 s each on 16 vCPUs (AMD EPYC, Intel Xeon).", "r²SCAN+rVV10 elastic constants in VASP, 6 runs (96 to 103 atoms): 1,291 to 3,212 s each on 16 vCPUs (AMD EPYC, Intel Xeon).", "HSE06 levels in VASP, 4 runs (96 to 103 atoms): 288 to 528 s each on 16 vCPUs (AMD EPYC, Intel Xeon).", "r²SCAN optical spectrum in VASP, 4 runs (96 to 103 atoms): 899 to 1,816 s each on 16 vCPUs (AMD EPYC, Intel Xeon).", "melt and quench on the learned potential PET-MAD-S 1.6 (103 atoms): 5,103 s on 4 vCPUs (Intel Xeon)."]}